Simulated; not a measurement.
{"step": "NiCp(NO)* → Ni(Cp)* + NO*", "covered_by": "Ni*, 18 in the cell, or 15.6 a nm²", "abbreviations": {"Cp": "cyclopentadienyl, C5H5"}, "face": "NiSi₂(111)", "about": "Part of a network of reactions for the thermal atomic layer deposition of NiSi2 on itself. The slab was cut from the crystal at rev-vdW-DF2's lattice (a = 5.437 Å), and is 10.9 Å thick, with its lowest 50% of atoms held and Si outermost. In rev-vdW-DF2 it had the lowest surface energy of 18 endings of 9 low-index faces that aren't polar, each in its smallest cell, at chemical potentials midway between those of the film's equilibria with its two neighbouring solids. In rev-vdW-DF2's tests of this slab with Cl, CO and an adatom, a finer k-mesh than the energies' moved an energy of adsorption by up to 0.02 eV (2.5%), a wider cell (where the site was the same) by 0.009 eV (1.1%), and more held layers by 0.01 eV (1.2%), where the percentages are of those energies' mean size.", "method": "Plane-wave PAW DFT in our DFT code. rev-vdW-DF2 made the structures and vibrations, from starts that learned potentials proposed, and r²SCAN+rVV10, optB88-vdW and RPBE are single points on those structures. optB88-vdW is close kin to rev-vdW-DF2, so their agreement shows little. RPBE has no dispersion, so it binds large fragments too weakly, to the slab and to each other. A star marks what is adsorbed. Energies are electronic, with no zero-point energy unless they say so. PET-MAD ran with D3 dispersion. The slab is Ni36Si72, with its lowest 54 atoms held, in a cell of 1.15 nm² by 30 Å, with a dipole correction. Its k-mesh is 2×2 shifted for structures and 3×3 shifted for energies, which are extrapolated from a Gaussian smearing of 0.2 eV. Each energy had a search for lower electronic states. rev-vdW-DF2's also tested for a magnet, and the other methods have spin only where it found one. But r²SCAN+rVV10, which favours magnets, was tried with spin on this layer in any case. In a bond or a structure the slab's atoms are marked (s) and the layer's (l), and z is from the slab's highest atom under the layer alone. Atoms count as bonded within 1.22 times the sum of their covalent radii plus 0.1 Å, and hollows of different stacking aren't told apart. Wavenumbers are with the slab held still, so by the reduced mass the stretch of a bond to one of its atoms is too low, by up to about half where that atom is much the lighter. The layer is held still too, so the stretch of a heavy atom's bond to one of its light atoms can be several times too low. The layer serves as the surface. Its atoms stay near their places in the lowest arrangement found in which all touch the slab, and none of the slab's moves by over about 1.8 Å. Each energy is taken against that layer alone. Whatever the equation names is added to the whole layer. Whether such a layer would form, or last at a process's temperature, isn't tested here. Each reactant and product is at its lowest found, in a cell of its own with the whole layer.", "the_layer_alone_in_rev-vdW-DF2": {"copies_by_their_bonds": {"Ni to 3 Ni and 4 Si": 9, "Ni to 1 Ni and 3 Si": 9}, "contacts_of_bonding_length_between_copies": {"Ni–Ni": 27}, "it_rebuilds_the_face": "It moves atoms of the slab by up to about 1.4 Å."}, "search": "The learned potential PET-MAD began 18 scans and 40 guesses with the bonds half made, and refined the lowest. DFT tried 4 of its lowest paths, and a lower one may exist. Moves between sites are taken to be faster than the step.", "known_errors": ["Against 15 barriers of small molecules on Ru, Rh, Ir and NiAl, derived from measurements (three are those of functionals that match molecular beams, one of them RPBE), the mean absolute error was 0.41 eV (46% of the mean size) in rev-vdW-DF2, 0.50 (55%) in r²SCAN+rVV10, 0.35 (39%) in optB88-vdW and 0.16 (18%) in RPBE. On average rev-vdW-DF2 put the 7 from the gas 0.56 eV (77%) too low, the 5 splittings on the surface 0.29 eV (31%) too low and the 3 recombinations 0.28 eV (22%) too high. In rev-vdW-DF2, 29 differences between them of over 0.2 eV (0.87 on average) were 58% off, and 86% had the right sign. So rev-vdW-DF2 missed our pass mark (0.2 eV and 25%, with differences under 50% off and 85% right in sign). RPBE met it. Trends between faces are barely tested. No measured case had a halogen, a precursor or a large ligand, or was on Mo or a silicide.", "In all 26 whole reactions that were checked against tabulated enthalpies (of metal halides, carbonyls and RuO₄), all four methods put the way from the gaseous precursor to the film too far uphill, by a mean 1.6 to 1.9 eV a molecule (47% to 57% of the mean size). Their spread doesn't show this error, and how it's shared among the steps is unknown.", "That check is of clean faces. Among spectators only two values were checked, water's binding among O on Ru and CO's barrier to burning among O on Rh (with 0.44 of a layer, against the measured 0.5), and the mean absolute error was 0.18 eV (20% of the mean size) in rev-vdW-DF2, 0.33 (37%) in r²SCAN+rVV10, 0.18 (21%) in optB88-vdW and 0.27 (30%) in RPBE. These are too few for a pass.", "A lower arrangement may exist. A fragment that is no step's reactant has seldom had such a start.", "Of 161 random states and tops on covered faces, a search twice as long from another seed found one lower by over 0.1 eV for 29 (18%), by 1.12 eV at most, and only a higher one for 25. It found one for 1 of the 2 that had none.", "In 14 random cases with no spin in the narrower cells, VASP's r²SCAN+rVV10 gave the saddles' heights over their two ends within 0.008 eV of this program's on average (1.0% of their mean size), and 0.04 eV at worst."], "outcome": "The top is a saddle that was converged on DFT's forces, with a negative curvature along its mode. DFT relaxations from its two sides gave the structures before and after it. Those could stop at 0.05 eV/Å, so either may be a shelf and no true minimum.", "top_above_the_reactants_eV": {"covered": {"rev-vdW-DF2": 0.95, "r²SCAN+rVV10": 0.97, "optB88-vdW": 0.88, "RPBE": 0.76, "range": "0.21 eV, 24% of their mean size (0.09 eV without RPBE)"}, "clean": {"rev-vdW-DF2": 0.45, "r²SCAN+rVV10": 0.51, "optB88-vdW": 0.55, "RPBE": 0.41}}, "top_above_the_free_molecule_eV": {"covered": {"rev-vdW-DF2": -1.63, "r²SCAN+rVV10": -2.05, "optB88-vdW": -1.57, "RPBE": -0.1, "range": "1.95 eV, 146% of their mean size (0.48 eV without RPBE)", "signs": "agree"}, "clean": {"rev-vdW-DF2": -1.09, "r²SCAN+rVV10": -1.33, "optB88-vdW": -1.16, "RPBE": 0.22}}, "rise_of_the_top_from_the_clean_face_eV": {"rev-vdW-DF2": -0.54, "r²SCAN+rVV10": -0.73, "optB88-vdW": -0.41, "RPBE": -0.31, "range": "0.42 eV, 84% of their mean size (0.32 eV without RPBE)", "signs": "agree"}, "rates": {"about": "By transition-state theory, at kT/h over the highest in free energy of the top and the two sides, with no tunnelling, diffusion or count of equivalent paths. Where two fragments meet, a constant is per site, and is to be multiplied by both coverages. The adsorbate's atoms vibrate harmonically on a rigid slab, with imaginary modes and those under 50 cm⁻¹ raised to that, which understates the entropy of what is loosely bound. They leave out the layer's own vibrations and the entropy of its arrangements. The products apart have no energy here, so no rise to them is counted.", "°C": [200, 300, 400], "forward": {"rev-vdW-DF2_zero_point_change_to_the_top_eV": 0.04, "rev-vdW-DF2_prefactor_over_the_top_at_300_°C_per_s": "6.6e+12", "log10_rate_constant_per_s": {"rev-vdW-DF2": [2.3, 4.1, 5.4], "r²SCAN+rVV10": [2.1, 4.0, 5.3], "optB88-vdW": [3.1, 4.8, 6.0], "RPBE": [4.3, 5.8, 6.9], "range": [2.2, 1.8, 1.6], "range_without_RPBE": [1.0, 0.8, 0.7]}}, "from_the_gas": {"about": "Of an ideal gas that is trapped at every collision, and then either leaves or takes this step, on 15 sites a nm².", "collisions_per_site_and_s_at_10_Pa": [6500.0, 5900.0, 5500.0], "log10_chance_per_collision": {"rev-vdW-DF2": [0.0, 0.0, 0.0], "r²SCAN+rVV10": [0.0, 0.0, 0.0], "optB88-vdW": [0.0, 0.0, 0.0], "RPBE": [-3.7, -3.8, -3.8], "range": [3.7, 3.8, 3.8], "range_without_RPBE": [0.0, 0.0, 0.0]}}}, "in_rev-vdW-DF2": {"apart": {"NiCp(NO)*": "Ni to 4 Ni and 2 Si; C to 1 Ni (×3); H to 1 Ni; N to 1 Ni", "Ni(Cp)*": "Ni to 4 Ni and 1 Si"}, "along_the_path": {"before": {"eV_against_the_top_on_the_structures_mesh": -0.34, "parting_Ni1–N12_Å": 1.84, "bonded": "Ni to 4 Ni and 1 Si; C to 1 Ni; N to 1 Ni; O to 1 Ni"}, "top": {"eV_against_the_top_on_the_structures_mesh": 0.0, "parting_Ni1–N12_Å": 2.57, "bonded": "Ni to 4 Ni and 1 Si; N to 1 Ni; O to 1 Ni"}, "after": {"eV_against_the_top_on_the_structures_mesh": -0.05, "parting_Ni1–N12_Å": 2.99, "bonded": "Ni to 4 Ni and 1 Si; N to 1 Ni; O to 1 Ni"}}, "at_the_top": {"bonds_to_the_slab_Å": {"Ni1–Si(s)": [2.46], "Ni1–Ni(l)": [2.48, 2.49, 2.51, 2.64], "N12–Ni(l)": [1.76], "O13–Ni(l)": [1.97]}, "own_bonds_Å": {"Ni1–C2": 2.13, "Ni1–C4": 2.12, "C2–C4": 1.42, "Ni1–C6": 2.13, "C4–C6": 1.43, "Ni1–C8": 2.15, "C6–C8": 1.42, "Ni1–C10": 2.14, "C2–C10": 1.45, "C8–C10": 1.44, "N12–O13": 1.23}, "bader_charge_e": -0.47, "bader_charges_e": {"Ni1": 0.27, "C2": -0.11, "C4": -0.1, "C6": -0.08, "C8": -0.09, "C10": -0.16, "N12": -0.03, "O13": -0.51}, "work_function_eV": {"the_layer_alone": 4.96, "with_it": 4.4}, "wavenumbers_cm-1": "54i 59 66 88 107 130 154 238 263 270 327 334 356 446 550 556 706 783 795 801 807 860 881 966 981 1032 1042 1093 1232 1293 1321 1359 1391 1403 3043 3122 3135 3144 3154", "structure_Å": "Ni1 0.00 0.00 1.86; C2 0.29 -1.71 3.09; H3 0.81 -2.63 2.83; C4 0.87 -0.56 3.71; H5 1.92 -0.43 3.96; C6 -0.18 0.39 3.95; H7 -0.05 1.38 4.37; C8 -1.40 -0.16 3.48; H9 -2.38 0.31 3.53; C10 -1.13 -1.47 2.93; H11 -1.88 -2.24 2.71; N12 1.45 2.12 2.06; O13 2.66 2.02 2.17; Si(s) -1.72 0.99 0.40; Ni(l) 0.05 -0.08 -0.63; Ni(l) 0.36 2.14 0.67; Ni(l) -1.76 -1.32 0.64; Ni(l) 1.98 -1.14 0.53; Ni(l) 3.88 2.04 0.62"}}, "notes": ["NiCp(NO)* is bound differently on the clean face (Ni to 1 Si; N to 1 Ni and 1 Si; O to 1 Si), so the two faces' values are of unlike states.", "Ni(Cp)* is bound differently on the clean face (Ni to 3 Ni and 4 Si; C to 1 Si), so the two faces' values are of unlike states.", "The two faces' tops are bound in unlike ways, so their difference includes a change of path."], "run_times": ["a search for a fragment's layers with the learned potential PET-MAD (135 atoms): 3,081 s on 16 vCPUs (AMD EPYC).", "anneals by molecular dynamics, and relaxations with a learned potential, and not DFT (126 atoms): 50 s on one shared H100.", "relaxations with a learned potential, and not DFT (126 atoms): 1 s on one shared H100.", "rev-vdW-DF2 relaxation of a slab in our DFT code, 3 runs (126 atoms): 175 to 209 s each on 16 vCPUs (AMD EPYC, Intel Xeon).", "rev-vdW-DF2 single point on a slab in our DFT code, with a search for lower electronic states, 4 runs (126 to 139 atoms): 41 to 895 s each on 16 vCPUs (AMD EPYC, Intel Xeon).", "a search for a fragment's poses with the learned potential PET-MAD (139 atoms): 1,895 s on 16 vCPUs (AMD EPYC).", "a search for a step's saddles with the learned potential PET-MAD (139 atoms): 2,256 s on 16 vCPUs (Intel Xeon).", "rev-vdW-DF2 search for a saddle and its ends in our DFT code, with the learned potential PET-MAD choosing the steps (139 atoms): 2,715 s on 16 vCPUs (Intel Xeon).", "r²SCAN+rVV10 single point on a slab in our DFT code, with a search for lower electronic states, 2 runs (126 to 139 atoms): 452 to 598 s each on 16 vCPUs (Intel Xeon).", "optB88-vdW single point on a slab in our DFT code, with a search for lower electronic states, 2 runs (126 to 139 atoms): 110 to 281 s each on 16 vCPUs (Intel Xeon).", "RPBE single point on a slab in our DFT code, with a search for lower electronic states, 2 runs (126 to 139 atoms): 60 to 81 s each on 16 vCPUs (AMD EPYC, Intel Xeon).", "r²SCAN+rVV10 single point on a slab in our DFT code, with a search for lower electronic states, 2 runs (126 to 139 atoms): 729 to 1,009 s each on 32 vCPUs (Intel Xeon).", "rev-vdW-DF2 force constants of an adsorbate by finite differences in our DFT code, 3 runs (139 atoms): 871 to 2,489 s each on 16 vCPUs (Intel Xeon)."]}